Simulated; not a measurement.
{"formula": "AlF3", "space_group": "Pm-3m", "property": "electronic permittivity and Born charges", "method": {"name": "HSE06 perturbation theory, with the ions held, on the structure from r²SCAN", "program": "dft", "known_error": "In our tests of HSE06 on 19 crystals without moments, the electronic permittivity was typically 2% from the measured one, and at worst 35% too low."}, "notes": ["The indices and the reflectance, at normal incidence, hold well below the gap and above the vibrations, and the polarisability is by Clausius and Mossotti's relation.", "Tensors have x along a and y in the plane of a and b, and a Born tensor is that of the atom at its site's listed position, with a row for each direction of the field.", "The structure's stability wasn't tested in HSE06.", "The remaining notes are on the crystal's structure and ground state.", "A real form can lie above another if it is made at high pressure or temperature. DFT can also misrank two forms, as r²SCAN puts rutile above anatase, and hcp Co above bcc.", "The gap of a halide in r²SCAN is typically 25 to 35% too narrow, by our tests."], "values": {"electronic_permittivity": 1.83, "refractive_index": 1.35, "principal_refractive_indices": [1.354, 1.354, 1.354], "birefringence": 0.0, "reflectance_below_the_gap": 0.023, "electronic_polarisability_Å3_per_formula_unit": 2.41, "electronic_permittivity_tensor": [[1.83, 0, 0], [0, 1.83, 0], [0, 0, 1.83]], "born_charges_e": [{"site": "Al", "mean": 3.0}, {"site": "F", "mean": -1.0, "tensor": [[-1.62, 0, 0], [0, -0.69, 0], [0, 0, -0.69]]}]}, "measured": ["Measured on AlF3 (R-3c): refractive index 1.38 (average index).", "Measured on AlF3 (triclinic): refractive index 1.38 (at 589 nm).", "Measured on AlF3 (R-3c): refractive index 1.38 (at 589 nm)."], "structure": {"cell": {"a": 3.596}, "sites": [["Al", "1a", 0, 0, 0], ["F", "3d", 0.5, 0, 0]], "relaxed_in": "r²SCAN", "starting_structure": "a calculated one from the Materials Project"}, "ground_state": {"method": "r²SCAN", "program": "dft", "energy_above_hull_meV_per_atom": 10, "magnetic_order": "none"}, "notes_on_the_results": {"notes": ["The remaining notes are on the crystal's structure and ground state.", "The crystal's relaxation began in space group P321 with 12 atoms in the primitive cell, and ended within 0.03 Å of the higher symmetry of space group Pm-3m.", "The crystal lies 10 meV per atom above another structure of this formula, a measured one (COD 1000467) in space group R-3c."]}, "run_times": {"this_property": ["HSE06 single point (4 atoms, 54 k-points): 4 s on 16 vCPUs (AMD EPYC).", "HSE06 DFPT permittivity and Born charges with their ground state (4 atoms, 54 k-points, 96-point k-mesh for the field's response in a reduced basis, 4×4×4 k-mesh for the exact exchange in that response): 79 s on 16 vCPUs (AMD EPYC).", "Together these used 22 vCPU-minutes."]}}